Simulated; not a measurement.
{"formula": "AgIn3P2Se2", "space_group": "P-4m2", "property": "point defect", "of": {"defect": "Mg on In's site", "site": ["In", "2f", 0.5, 0.5, 0.2597]}, "method": {"name": "HSE06 supercell at one k-point, with the atoms held where r²SCAN+rVV10 left them after a search in PBEsol, and corrected for its size", "program": "VASP 6.6.1, with our DFT code for the band gap and the permittivities, and pydefect 0.10.1 for the correction"}, "notes": ["Charges from +1 to −1 were calculated, in a supercell of 64 atoms whose images lie 11.8 Å apart. There, at one mean-value k-point, away from Γ, VASP relaxed eight defect structures with PBEsol, and then, with r²SCAN+rVV10, the best at each charge that the defect held. A relaxation stops, often at its first step in the second functional, once it is predicted to gain under 4 meV more in the first or 8 meV in the second, and that gain is counted. One that runs out of steps may have up to 50 meV left. The size correction (after Kumagai and Oba) uses a static permittivity of 10.3 to 11.2 by axis, from our DFT code's perturbation theory with r²SCAN. That functional gives this crystal a direct gap of only 0.47 eV, so the permittivity is a rough one, from a coarse k-mesh that avoids the points of high symmetry. Of two sites it is on the one that is lowest at a charge of −1, by 0.20 eV in PBEsol. Its other charges were started only there, and on another site its levels may differ.", "Only the nearest neighbours are listed, so longer bonds may be left out.", "A shallow level's depth isn't the hybrid's own, since the model takes its mass and permittivity from the study in r²SCAN.", "The remaining notes are on the crystal's structure and ground state.", "r²SCAN+rVV10 puts Cu's and Ag's filled d levels too high, so such a compound's gap is typically 0.6 to 1.1 eV too narrow, and can close."], "caution": "Some of these results are doubtful; see the notes after them.", "values": {"host_band_gap_eV": 0.94, "stable_charges": [0, -1], "transition_levels": [{"charges": "0/-1", "above_valence_band_eV": 0.07, "below_conduction_band_eV": 0.88, "kind": "shallow acceptor"}]}, "structure": {"cell": {"a": 4.175, "c": 12.172}, "sites": [["Ag", "1a", 0, 0, 0], ["In", "1d", 0, 0, 0.5], ["In", "2f", 0.5, 0.5, 0.2597], ["P", "2g", 0, 0.5, 0.3795], ["Se", "2g", 0, 0.5, 0.8686]], "relaxed_in": "r²SCAN+rVV10", "starting_structure": "a calculated one, made by putting other elements into a structure from the Materials Project or the Crystallography Open Database and relaxing it with the learned potential PET-OMat"}, "ground_state": {"method": "r²SCAN+rVV10", "program": "our DFT code", "energy_above_hull_meV_per_atom": 12, "magnetic_order": "none"}, "notes_on_the_results": {"notes": ["VASP then ran HSE06 on two of the defect's structures and on the perfect cell, with the atoms held. Those are the states that were stable in r²SCAN or might become so, and the hybrid hasn't tested any other charge. The valence-band top is the perfect cell's highest level, moved by r²SCAN's step from its k-point to the true top, and the gap of 0.9 eV is HSE06's by our DFT code.", "As the Fermi level rises through the gap, the defect's charge goes from 0 to −1. (0/−1) is shallow: no deeper state of its hole was found, and a hydrogen-like model with a calculated band mass of 0.57 free-electron masses binds it by roughly 0.065 eV. No positive state was found to be stable in the gap.", "Counting from the valence-band top, the study from r²SCAN+rVV10's energies, in the same gap, has (0/−1) shallow, about 0.065 eV from the valence-band top by a hydrogen-like model.", "At a charge of −1, it has 2 P at 2.51 Å and 2 Se at 2.54 Å, where In had 2 P at 2.55 Å and 2 Se at 2.61 Å.", "In HSE06 some of the charge is in a band at a charge of 0, so that state is left out.", "These further numbers aren't settled. A state at a charge of 0 isn't counted, since some of the charge is in a band. If it is counted, then by HSE06's own states, at 0 and −1, (0/−1) lies 0.08 eV above the valence-band top. The energy of so spread a hole depends on the cell. At its one k-point, the perfect crystal's highest filled level lies 0.09 eV below the valence-band top, and the hole gains up to 0.08 eV by exchange with itself."], "on_the_method": {"known_error": "Only two deep acceptors' levels were checked, which were 0.06 and 0.13 eV deeper than measured."}}, "run_times": {"this_property": ["Our DFT code, r²SCAN single point, 2 runs (8 atoms): 8 s (50 k-points) and 14 s (243 k-points) on 4 vCPUs (AMD EPYC).", "Our DFT code, r²SCAN single point with band energies, 2 runs (8 atoms, 128 k-points): 12 s (bands at 3 k-points) and 20 s (bands at 78 k-points) on 4 vCPUs (AMD EPYC).", "Our DFT code, HSE06 single point, 2 runs (8 atoms, 147 k-points): 49 to 68 s each on 16 vCPUs (AMD EPYC).", "Our DFT code, r²SCAN single point with band energies (8 atoms, 147 k-points, bands at 4 k-points): 12 s on 4 vCPUs (AMD EPYC).", "Our DFT code, r²SCAN DFPT permittivity and Born charges with their ground state (8 atoms, 36 k-points): 3.8 min on 4 vCPUs (AMD EPYC).", "Our DFT code, r²SCAN DFPT Γ-point phonons with their ground state (8 atoms, 36 k-points): 12 min on 4 vCPUs (AMD EPYC).", "pydefect, finite-size charge corrections, 8 runs: 2 to 4 s each on 4 vCPUs (AMD EPYC), summing to 19 s.", "Its runs, timed or not, include those on the perfect crystal, and the semilocal search for the defect's structures."]}}